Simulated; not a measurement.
{"formula": "LiZnP", "space_group": "F-43m", "property": "the gap and the moments in a hybrid functional", "method": {"name": "a hybrid functional, starting from the crystal as relaxed in r²SCAN", "program": "dft", "settings": {"hybrid": "PBE0"}, "run_in": "PBE0", "as_run": ["The DFT code calculated the crystal as relaxed in r²SCAN, with no atom moved, in PBE0, which has 25% exact exchange at every range, with the rest of exchange and correlation from PBE."], "in_general": "Bands and any moments are made self-consistent in the hybrid from the ground state's magnetic order, with atoms held and without spin–orbit coupling. The less a crystal screens, the more exact exchange it needs. In our tests against 125 nonmagnetic solids' measured gaps, HSE06 was mostly nearer where PBE0 gave under 5 eV, which averaged 0.5 too wide. PBE0 was nearer above. Beyond 6.5 eV both fell short. The DFT code gives the levels and the moments, and our own scripts find the band edges among them."}, "notes": ["The DFT code calculated the crystal as relaxed in r²SCAN, with no atom moved, in PBE0, which has 25% exact exchange at every range, with the rest of exchange and correlation from PBE."], "structure": {"cell": {"a": 5.705}, "sites": [["Li", "4a", 0, 0, 0], ["Zn", "4b", 0.5, 0.5, 0.5], ["P", "4c", 0.25, 0.25, 0.25]], "relaxed_in": "r²SCAN", "starting_structure": "a measured one from the Crystallography Open Database"}, "values": {"band_gap_by_PBE0_in_eV": 2.54}, "notes_on_the_results": {"notes": ["Band gap (PBE0): 2.54 eV, indirect, from Γ to X. The least direct gap is 3.22 eV, at Γ. r²SCAN's own gap is 1.58 eV, and its least direct gap is 2.17 eV."]}, "run_times": {"this_calculation": ["PBE0 single point (3 atoms, 6×6×6 k-mesh): 4 s on 16 vCPUs (AMD EPYC)."]}}